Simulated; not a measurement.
{"formula": "RbCa(NH2)3", "space_group": "C2/c", "property": "spin–orbit splittings at the band edges", "method": {"name": "r²SCAN with spin–orbit coupling", "program": "dft", "known_error": "In our tests on 11 semiconductors with no atom heavier than tellurium, r²SCAN's split-off energies were typically 5% under the measured ones (in Carrier and Wei, arXiv:cond-mat/0403409), while its gaps are usually too narrow, and its spin splittings have had only one test against measurement (Sakano et al., arXiv:1205.3005)."}, "notes": ["The bands, and so the gap, were made self-consistent with spin–orbit coupling, with no atom moved.", "The crystal has an inversion, which with time reversal keeps every level twofold, so no band's spins are split.", "Coordinates of k are in the reciprocal axes of the conventional cell.", "The remaining notes are on the crystal's structure and ground state.", "The gap in r²SCAN is typically 20 to 30% too narrow, by our tests."], "structure": {"cell": {"a": 7.096, "b": 11.754, "c": 6.621, "beta": 110.56}, "sites": [["Rb", "4e", 0, 0.2891, 0.25], ["Ca", "4a", 0, 0, 0], ["N", "4e", 0, 0.8399, 0.25], ["N", "8f", 0.2489, 0.0741, 0.3434], ["H", "8f", 0.1156, 0.2146, 0.8237], ["H", "8f", 0.1634, 0.367, 0.6948], ["H", "8f", 0.1519, 0.4916, 0.6017]], "relaxed_in": "r²SCAN", "starting_structure": "a measured one from the Crystallography Open Database"}, "values": {"r²SCAN_gap_without_the_coupling_eV": 2.59, "r²SCAN_gap_with_the_coupling_eV": 2.6, "valence_top_at": "zone-boundary point k = (0, 1, 0)", "conduction_bottom_at": "Γ", "valence_spin_splitting_meV": 0, "valence_spin_splitting_coefficient_α_eV_Å": 0, "conduction_spin_splitting_meV": 0, "conduction_spin_splitting_coefficient_α_eV_Å": 0}, "ground_state": {"method": "r²SCAN", "program": "dft", "energy_above_hull_meV_per_atom": 0, "magnetic_order": "none"}, "notes_on_the_results": {"notes": ["Without the coupling, neither edge is a threefold level that lies clear of the other bands, so no split-off energy is given."]}, "run_times": {"this_property": ["r²SCAN+SOC single point with band energies (22 atoms, 36 k-points, with a search for the band edges over many further k-points): 9 s on 16 vCPUs (AMD EPYC)."]}}